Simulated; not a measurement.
{"material": "amorphous SiO₂/largely crystalline HfO₂ with an oxide layer of 75% Sr and 25% Eu", "family": "dipole layers between amorphous silica and largely crystalline hafnia", "design": {"dopant": "Eu", "codopant": "Sr", "share": 75}, "added_cations_1e14_per_cm2": {"Eu": 1.81, "Sr": 5.44}, "method": "Learned potentials made this structure. NEP89 quenched the two films, and PET-MAD relaxed them, and then, with every mass set to 25 u, melted the middle of the stack at 5000 K, held it at 3200 K for 4.5 ps, cooled it to 1400 K in 9 ps and then to 100 K, and relaxed it. r²SCAN in VASP at 420 eV (PAW, Γ point, dipole correction) then relaxed it for up to 12 steps, towards 0.12 eV/Å. Atoms tagged 0 stayed where the potentials put them, and those tagged 2 moved as one body. A threshold shift is the vacuum step of a blank, which is the same stack with a layer of HfO₂, less this stack's. The learned potential is poor for open 4f shells, so it melted Y in place of Eu, and only the DFT relaxation tells the two apart. There Eu is trivalent, with its 4f electrons held in the core, so their levels are left out of the gap. Our DFT code has no PAW file of Eu, Gd or Yb with 4f in the core, so VASP calculated these cells. The undoped ones are our DFT code's.", "check_against_measurements": "This method missed its check: for six elements, differences between mean shifts were 0.32 V off, where 0.25 was allowed and predicting no change gives 0.44. That supports a large change's direction, and not its size. The other quantities are unchecked. No measured shift was compared for Eu. Measured with Sr alone, in other stacks: the most negative of five caps of unknown dose (Kirsch et al., Applied Physics Letters, 2008), whose shifts were 0.25 to 0.6 V in size (Sivasubramani et al., VLSI Symposium 2007).", "limits": "There is no silicon channel, gate metal or fixed charge, and the layer was put at the interface by hand. The potentials have no explicit long-range electrostatics. PET-MAD's energies favour large dipoles more than r²SCAN's do, so it probably exaggerates differences between layers. The slab's free faces can set its gap. The melt's height is fixed by an assumed volume for each oxide, which the added thickness mostly repeats.", "note": "This is one small glass. Its step scatters from glass to glass by 0.6 to 1.2 V, depending on the layer, so only the mean of many is a prediction. A state's shares are of its weight inside VASP's PAW spheres, and another division would give other shares.", "zero_of_the_shifts": "The blank only adds HfO₂ to HfO₂, which should shift nothing, yet its vacuum step lies 0.26 ± 0.05 V from that of the stack with no layer, for an unknown cause. So the zero of these shifts is unsure by about that much, and those from the blank were mostly more negative than the measured ones.", "threshold_shift_of_all_cells_V": {"mean": -1.008, "standard_error": 0.083, "cells": 128, "mean_from_the_stack_with_no_layer": -0.743}, "r2SCAN": {"vacuum_step_hafnia_less_silica_eV": 0.548, "slab_gap_eV": 2.891, "highest_filled_state_shares": {"O": 0.98, "Si": 0.01, "Hf": 0.0, "Sr": 0.01, "Eu": 0.01}, "lowest_empty_state_shares": {"O": 0.51, "Si": 0.4, "Hf": 0.0, "Sr": 0.08, "Eu": 0.0}, "threshold_shift_V": -2.098, "largest_force_left_eV_per_angstrom": 0.316, "dopants": {"Eu": {"effective_coordination_number": 5.65, "oxygen_bond_angstrom": 2.302, "share_of_its_oxygens_on_Si": 0.25, "share_of_its_oxygens_on_Hf": 0.92}, "Sr": {"effective_coordination_number": 5.93, "oxygen_bond_angstrom": 2.568, "share_of_its_oxygens_on_Si": 0.57, "share_of_its_oxygens_on_Hf": 0.53}}, "Si_O_Si_bridges": 42, "oxygens_on_one_Si": 13, "O_O_bonds": 0}, "structure_from_the_learned_potentials": {"cell_angstrom": [10.5, 10.5, 29.0], "elements": "O O Si O O O O O O O Si O O O Si Si O O Si Si O O Si Si O O Si O Si Si O Si Si Si Si Si O Si Si O Si O Si O O O O O Si O O O O O O Si O O O O O O O Si O O Si O O O O O Hf O O Hf O O O O O Hf Hf Hf O Hf O O O O Hf O O O Hf O O Hf Hf O O O O O O O Hf O O O Hf Hf Hf O O O O O O O O Hf O O O Hf Hf Hf O Hf O Hf O O Hf O O O O Hf Hf Hf O O O O O Sr Sr Eu O Sr Sr O O Sr O O O Sr Eu", "tags": "01011101001011010000100101111100011100000000010100001111011111011111100021121221221111222221221111221121121221112112212122112112122221121122122111111111111111111", "positions_angstrom": [[8.918, 8.432, 8.298], [3.07, 0.358, 11.948], [9.775, 1.052, 7.064], [7.811, 9.985, 10.145], [9.954, 8.001, 10.591], [5.451, 0.76, 10.865], [4.837, 8.443, 7.896], [10.268, 6.655, 12.932], [6.283, 1.078, 8.512], [0.777, 1.049, 6.477], [7.672, 7.084, 14.898], [5.702, 6.305, 5.467], [0.552, 0.535, 11.142], [5.081, 6.581, 9.899], [7.134, 6.383, 6.34], [1.512, 10.418, 12.337], [3.78, 4.45, 5.212], [2.109, 9.531, 5.352], [1.842, 8.138, 6.193], [5.511, 2.351, 7.866], [8.649, 6.71, 16.14], [2.535, 3.349, 7.166], [4.111, 5.93, 5.863], [8.345, 3.695, 10.518], [6.579, 3.515, 7.643], [1.357, 8.776, 12.231], [0.265, 1.616, 9.972], [1.409, 3.823, 11.996], [0.526, 7.493, 11.782], [8.503, 8.483, 9.908], [4.159, 5.885, 7.487], [8.142, 3.76, 7.365], [2.794, 3.078, 8.735], [5.233, 1.582, 14.894], [2.335, 4.855, 11.287], [9.305, 5.306, 13.066], [8.94, 2.442, 6.765], [2.239, 0.499, 6.05], [9.228, 8.556, 6.707], [8.087, 7.658, 5.938], [5.133, 6.892, 8.33], [8.111, 5.044, 6.34], [3.501, 2.99, 5.902], [4.367, 2.756, 8.935], [4.866, 2.257, 6.392], [9.856, 2.82, 10.504], [2.849, 6.98, 5.544], [6.794, 4.675, 10.764], [3.508, 9.333, 8.225], [3.264, 0.193, 7.331], [6.653, 6.576, 7.882], [2.259, 8.384, 7.762], [7.501, 7.332, 10.424], [3.764, 4.982, 11.986], [5.162, 10.446, 14.734], [4.27, 10.138, 11.155], [0.204, 7.961, 6.25], [2.428, 4.46, 9.596], [7.442, 2.252, 10.597], [5.837, 6.62, 12.491], [5.073, 9.048, 11.944], [1.289, 0.382, 13.824], [8.663, 4.085, 8.876], [6.864, 0.826, 10.031], [3.56, 9.672, 9.767], [9.091, 4.907, 11.444], [6.314, 6.287, 10.996], [1.735, 2.005, 9.312], [9.661, 4.059, 13.958], [9.102, 10.183, 6.455], [2.8, 1.732, 5.119], [9.939, 0.973, 8.684], [10.428, 8.041, 23.454], [5.235, 0.035, 20.189], [10.112, 2.218, 19.078], [6.927, 2.794, 23.457], [1.658, 5.338, 20.212], [1.68, 4.087, 23.828], [3.427, 1.318, 22.067], [7.21, 7.574, 18.544], [10.426, 9.293, 21.871], [3.427, 2.792, 23.455], [5.391, 1.208, 18.447], [0.107, 9.177, 19.749], [4.859, 2.923, 19.326], [8.669, 6.248, 18.082], [8.678, 1.648, 23.881], [3.427, 6.569, 22.069], [6.928, 6.568, 22.068], [8.676, 9.337, 23.829], [8.678, 5.456, 22.356], [8.681, 10.11, 20.145], [10.428, 6.571, 22.065], [1.676, 1.646, 23.879], [1.537, 1.363, 18.476], [8.643, 4.999, 20.129], [5.056, 8.008, 19.7], [0.071, 4.044, 19.716], [3.428, 8.042, 23.456], [5.177, 1.646, 23.88], [2.074, 2.28, 16.805], [3.519, 8.18, 17.59], [10.427, 1.32, 22.068], [6.094, 7.122, 15.432], [5.19, 4.604, 15.515], [5.178, 6.896, 23.881], [5.625, 8.688, 13.826], [6.926, 9.292, 21.872], [10.426, 4.043, 21.874], [7.652, 8.478, 14.087], [6.792, 9.11, 19.74], [8.718, 1.002, 18.158], [6.929, 8.041, 23.456], [1.685, 0.088, 20.215], [10.281, 4.96, 18.002], [5.173, 4.087, 23.829], [8.674, 4.088, 23.831], [5.31, 1.936, 16.531], [6.928, 1.319, 22.069], [7.257, 2.2, 19.057], [8.68, 6.896, 23.881], [5.177, 0.206, 22.356], [9.91, 7.623, 18.765], [1.951, 2.924, 19.642], [3.427, 4.042, 21.871], [3.422, 4.308, 19.768], [6.76, 4.021, 19.691], [1.676, 0.206, 22.353], [5.205, 5.283, 20.248], [5.177, 5.456, 22.356], [5.176, 9.336, 23.829], [8.676, 0.207, 22.356], [6.927, 4.041, 21.873], [1.797, 8.076, 19.697], [3.433, 9.142, 19.482], [1.675, 9.337, 23.827], [3.556, 5.056, 17.894], [3.777, 2.251, 14.549], [3.427, 9.291, 21.871], [10.427, 2.792, 23.457], [3.606, 3.668, 16.229], [1.676, 5.457, 22.356], [1.676, 6.896, 23.881], [6.875, 10.325, 18.102], [7.948, 5.859, 13.818], [1.539, 6.384, 11.056], [2.53, 4.832, 15.133], [1.586, 6.622, 17.746], [1.15, 2.826, 14.184], [4.221, 5.895, 14.047], [8.731, 1.807, 16.501], [5.23, 3.01, 12.026], [7.657, 3.687, 15.532], [3.843, 7.998, 14.38], [3.448, 0.359, 18.223], [0.058, 5.574, 9.348], [0.102, 10.379, 18.065], [6.366, 2.254, 13.997], [6.97, 4.974, 17.96], [2.887, 9.924, 15.622], [5.261, 6.766, 17.705]]}, "structure_after_r2SCAN": {"cell_angstrom": [10.5, 10.5, 29.0], "elements": "O O Si O O O O O O O Si O O O Si Si O O Si Si O O Si Si O O Si O Si Si O Si Si Si Si Si O Si Si O Si O Si O O O O O Si O O O O O O Si O O O O O O O Si O O Si O O O O O Hf O O Hf O O O O O Hf Hf Hf O Hf O O O O Hf O O O Hf O O Hf Hf O O O O O O O Hf O O O Hf Hf Hf O O O O O O O O Hf O O O Hf Hf Hf O Hf O Hf O O Hf O O O O Hf Hf Hf O O O O O Sr Sr Eu O Sr Sr O O Sr O O O Sr Eu", "tags": "01011101001011010000100101111100011100000000010100001111011111011111100021121221221111222221221111221121121221112112212122112112122221121122122111111111111111111", "positions_angstrom": [[8.918, 8.432, 8.298], [3.108, 0.332, 11.946], [9.775, 1.052, 7.064], [7.816, 10.029, 10.128], [9.979, 8.062, 10.564], [5.452, 0.852, 10.86], [4.837, 8.443, 7.896], [10.434, 6.647, 12.876], [6.283, 1.078, 8.512], [0.777, 1.049, 6.477], [7.986, 7.088, 14.636], [5.702, 6.305, 5.467], [0.588, 0.486, 11.107], [5.13, 6.586, 9.888], [7.134, 6.383, 6.34], [1.558, 10.392, 12.297], [3.78, 4.45, 5.212], [2.109, 9.531, 5.352], [1.842, 8.138, 6.193], [5.511, 2.351, 7.866], [9.08, 6.757, 15.77], [2.535, 3.349, 7.166], [4.111, 5.93, 5.863], [8.426, 3.703, 10.498], [6.579, 3.515, 7.643], [1.477, 8.749, 12.131], [0.294, 1.599, 9.973], [1.514, 3.806, 12.024], [0.591, 7.51, 11.69], [8.516, 8.543, 9.913], [4.159, 5.885, 7.487], [8.142, 3.76, 7.365], [2.794, 3.078, 8.735], [5.706, 1.375, 14.628], [2.294, 4.829, 11.143], [9.464, 5.302, 12.884], [8.94, 2.442, 6.765], [2.239, 0.499, 6.05], [9.228, 8.556, 6.707], [8.087, 7.658, 5.938], [5.133, 6.892, 8.33], [8.111, 5.044, 6.34], [3.501, 2.99, 5.902], [4.367, 2.756, 8.935], [4.866, 2.257, 6.392], [9.88, 2.779, 10.528], [2.849, 6.98, 5.544], [6.904, 4.713, 10.773], [3.508, 9.333, 8.225], [3.264, 0.193, 7.331], [6.653, 6.576, 7.882], [2.259, 8.384, 7.762], [7.548, 7.355, 10.375], [3.793, 5.033, 11.647], [5.609, 10.263, 14.704], [4.327, 10.18, 11.139], [0.204, 7.961, 6.25], [2.305, 4.461, 9.482], [7.472, 2.302, 10.55], [5.908, 6.669, 12.418], [5.2, 9.087, 11.848], [1.309, 0.31, 13.788], [8.663, 4.085, 8.876], [6.87, 0.882, 10.044], [3.592, 9.701, 9.756], [9.255, 4.984, 11.26], [6.39, 6.296, 10.943], [1.761, 1.973, 9.303], [9.764, 4.019, 13.727], [9.102, 10.183, 6.455], [2.8, 1.732, 5.119], [9.939, 0.973, 8.684], [11.08, 8.022, 22.97], [5.907, 0.061, 19.748], [10.742, 2.186, 18.617], [7.58, 2.774, 22.972], [2.327, 5.292, 19.716], [2.333, 4.067, 23.344], [4.08, 1.299, 21.583], [7.917, 7.498, 18.324], [11.078, 9.273, 21.386], [4.08, 2.773, 22.97], [6.037, 1.194, 18.048], [0.729, 9.123, 19.278], [5.56, 2.864, 19.023], [9.305, 6.204, 17.662], [9.33, 1.628, 23.397], [4.08, 6.55, 21.585], [7.581, 6.549, 21.584], [9.328, 9.317, 23.344], [9.33, 5.437, 21.872], [9.338, 10.126, 19.67], [11.081, 6.551, 21.581], [2.329, 1.626, 23.395], [2.138, 1.305, 18.1], [9.292, 4.96, 19.653], [5.71, 8.093, 19.339], [0.72, 4.011, 19.254], [4.08, 8.023, 22.972], [5.829, 1.627, 23.396], [2.569, 2.146, 16.375], [4.095, 8.166, 17.294], [11.079, 1.3, 21.584], [6.459, 7.105, 15.275], [5.35, 4.388, 14.522], [5.83, 6.877, 23.396], [5.864, 8.562, 13.666], [7.579, 9.272, 21.388], [11.079, 4.024, 21.39], [7.916, 8.447, 13.772], [7.468, 9.139, 19.3], [9.374, 1.001, 17.627], [7.581, 8.022, 22.971], [2.302, 0.053, 19.762], [10.905, 4.915, 17.547], [5.826, 4.068, 23.345], [9.326, 4.069, 23.346], [5.853, 2.031, 16.176], [7.58, 1.3, 21.585], [7.921, 2.223, 18.475], [9.332, 6.876, 23.397], [5.83, 0.186, 21.872], [10.584, 7.594, 18.236], [2.588, 2.894, 19.173], [4.08, 4.023, 21.386], [4.082, 4.223, 19.31], [7.409, 3.984, 19.241], [2.328, 0.187, 21.869], [5.838, 5.291, 19.73], [5.83, 5.437, 21.872], [5.829, 9.317, 23.345], [9.328, 0.188, 21.871], [7.579, 4.022, 21.388], [2.415, 8.067, 19.323], [4.045, 9.156, 19.079], [2.328, 9.317, 23.342], [4.247, 4.866, 17.391], [4.207, 1.935, 14.25], [4.08, 9.271, 21.387], [11.08, 2.773, 22.972], [4.009, 3.525, 15.738], [2.329, 5.437, 21.872], [2.328, 6.877, 23.397], [7.526, 10.331, 17.639], [8.085, 5.826, 13.579], [1.516, 6.38, 10.897], [2.678, 4.714, 15.007], [2.226, 6.564, 17.344], [1.022, 2.679, 14.352], [4.044, 5.938, 13.682], [9.498, 1.862, 15.986], [5.351, 3.123, 12.176], [7.871, 3.599, 15.223], [4.037, 8.038, 14.243], [4.083, 0.389, 17.831], [-0.016, 5.787, 9.155], [0.741, 10.342, 17.596], [6.83, 1.962, 13.675], [7.579, 4.937, 17.506], [3.179, 10.037, 15.349], [5.864, 6.735, 17.518]]}, "run_times": ["melt and quench of 2 cells with the learned potential PET-MAD, 64 runs (161 atoms): 1,931 to 5,747 s each on 4 vCPUs (AMD EPYC, Intel Xeon).", "r²SCAN relaxation in VASP, 128 runs (161 atoms): 1,063 to 5,224 s each on 16 vCPUs (AMD EPYC, Intel Xeon).", "HSE06 single point in VASP, 4 runs (161 atoms): 1,303 to 2,457 s each on 16 vCPUs (AMD EPYC, Intel Xeon)."]}